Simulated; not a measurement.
{"step": "WOCl4* + AlH2* → WOCl3* + AlH2Cl*", "face": "W(110)", "about": "Part of a network of reactions for the thermal atomic layer deposition of W on itself. The slab was cut from the crystal at rev-vdW-DF2's lattice (a = 3.172 Å), and is 6.7 Å thick, with its lowest 50% of atoms held. In rev-vdW-DF2's tests of this slab with Cl, CO and an adatom, a finer k-mesh than the energies' moved an energy of adsorption by up to 0.04 eV (2.1%), a wider cell (where the site was the same) by 0.010 eV (0.5%), and more held layers by 0.02 eV (0.8%), where the percentages are of those energies' mean size.", "method": "Plane-wave PAW DFT in our DFT code. rev-vdW-DF2 made the structures and vibrations, from starts that learned potentials proposed, and r²SCAN+rVV10, optB88-vdW and RPBE are single points on those structures. optB88-vdW is close kin to rev-vdW-DF2, so their agreement shows little, and RPBE has no dispersion, so it binds large fragments too weakly. A star marks what is adsorbed. Each fragment is alone in its cell on a clean face, where a film that grows is crowded and rough. Energies are electronic, with no zero-point energy unless they say so. The slab is W64, with its lowest 32 atoms held, in a cell of 1.14 nm² by 25 Å, with a dipole correction. Its k-mesh is 3×3 for structures and 3×3 for energies, which are extrapolated from a Gaussian smearing of 0.2 eV. Each energy had a search for lower electronic states. rev-vdW-DF2's also tested for a magnet, and the other methods have spin only where it found one. Wavenumbers are with the slab held still, so by the reduced mass the stretch of a bond to one of its atoms is too low, by up to about half where that atom is much the lighter. Reactants and products are each at their lowest found, and apart, from runs that aren't among those timed here. For a metal complex that any cycle doses, a whole silane, H2, O2, O3 and N2O, that is only among the forms in which it lands from the gas. Atoms count as bonded within 1.22 times the sum of their covalent radii plus 0.1 Å, and hollows of different stacking aren't told apart.", "search": "The learned potential PET-MAD began 36 scans and 80 guesses with the bonds half made, and refined the lowest, which it also tried at 24 other places. Another learned potential climbed from 32 copies of the lowest tops. A second search began from a low pose of WOCl4* that DFT had relaxed. DFT tried 1 of the lowest paths, and a lower one may exist. Moves between sites and conformers are taken to be faster than the step. One calculator jumped between all these structures, which is the likely cause of any warning on its trajectory's energy.", "known_errors": ["Against 15 barriers of small molecules on Ru, Rh, Ir and NiAl, derived from measurements (three are those of functionals that match molecular beams, one of them RPBE), the mean absolute error was 0.41 eV (46% of the mean size) in rev-vdW-DF2, 0.50 (55%) in r²SCAN+rVV10, 0.35 (39%) in optB88-vdW and 0.16 (18%) in RPBE. On average rev-vdW-DF2 put the 7 from the gas 0.56 eV (77%) too low, the 5 splittings on the surface 0.29 eV (31%) too low and the 3 recombinations 0.28 eV (22%) too high. In rev-vdW-DF2, 29 differences between them of over 0.2 eV (0.87 on average) were 58% off, and 86% had the right sign. So rev-vdW-DF2 missed our pass mark (0.2 eV and 25%, with differences under 50% off and 85% right in sign). RPBE met it. Trends between faces are barely tested. No measured case had a halogen, a precursor or a large ligand, or was on Mo or a silicide.", "In all 26 whole reactions that were checked against tabulated enthalpies (of metal halides, carbonyls and RuO₄), all four methods put the way from the gaseous precursor to the film too far uphill, by a mean 1.6 to 1.9 eV a molecule (47% to 57% of the mean size). Their spread doesn't show this error, and how it's shared among the steps is unknown.", "A random 162 steps were searched again on PET-MAD alone, about three times as hard and from another seed. In rev-vdW-DF2 its top was over 0.1 eV lower (about 14% of a typical barrier) in 24, and that much higher in 11. Only 10 of the lower ones were converged saddles that lead to the products, and those were at most 0.5 eV lower.", "As a test of the program alone, VASP made r²SCAN+rVV10 single points on the same structures for 1099 steps of smaller fragments without spin. Its barriers differed from our DFT code's by a mean 0.004 eV (0.6% of their mean size), and by at most 0.03."], "outcome": "On the lowest proposed path DFT couldn't converge this step's saddle, so the barrier is only an estimate, which may be too high or too low. The top is no stationary point: DFT relaxed it with its reacting coordinates held where PET-MAD's path was highest, and with springs on any other bond within the adsorbate that was about to part. ", "reaction_energy_eV": {"rev-vdW-DF2": -1.24, "r²SCAN+rVV10": -1.32, "optB88-vdW": -1.28, "RPBE": -1.73, "range": "0.49 eV, 35% of their mean size (0.08 eV without RPBE)", "signs": "agree"}, "in_rev-vdW-DF2": {"apart": {"WOCl4*": "W to 4 W; Cl to 1 W (×3); O to 3 W", "AlH2*": "Al to 4 W; H to 1 W", "AlH2Cl*": "Al to 3 W; H to 1 W (×2)", "WOCl3*": "W to 4 W; Cl to 1 W (×2); O to 1 W"}, "at_the_top": {"bonds_to_the_slab_Å": {"W1–W(s)": [2.66, 2.75, 2.92], "Cl2–W(s)": [2.49, 2.94], "Cl3–W(s)": [2.41], "Cl4–W(s)": [2.55], "O6–W(s)": [2.02], "Al7–W(s)": [2.66, 2.77, 2.81], "H9–W(s)": [1.84]}, "own_bonds_Å": {"W1–Cl3": 2.84, "W1–Cl4": 2.37, "W1–Cl5": 2.33, "W1–O6": 1.83, "Cl2–Al7": 2.52, "Al7–H8": 1.58, "Al7–H9": 1.78}, "bader_charge_e": -1.41, "bader_charges_e": {"W1": 1.42, "Cl2": -0.66, "Cl3": -0.56, "Cl4": -0.51, "Cl5": -0.51, "O6": -0.97, "Al7": 1.67, "H8": -0.66, "H9": -0.62}, "work_function_eV": {"clean": 5.02, "with_it": 5.46}, "d_band_centre_of_the_bonded_atoms_when_clean_eV": 0.0, "largest_move_of_a_slab_atom_Å": 0.2, "wavenumbers_cm-1": "105i 33 51 53 72 79 90 110 119 124 135 169 173 186 252 270 272 285 332 336 433 448 492 664 1155 1512 1900", "structure_Å": "W1 0.00 0.00 2.28; Cl2 -3.19 -0.70 2.33; Cl3 -0.37 -2.81 2.51; Cl4 2.23 -0.78 2.46; Cl5 -0.61 -0.21 4.52; O6 0.42 1.78 2.21; Al7 -5.41 0.48 2.19; H8 -5.78 0.32 3.71; H9 -4.66 2.06 1.87; W(s) -1.33 -0.60 0.05; W(s) 0.51 1.99 0.19; W(s) 1.45 -0.63 0.03; W(s) -4.11 -0.67 0.02; W(s) -0.43 -3.22 0.14; W(s) -6.80 -0.64 0.02; W(s) -4.98 2.02 0.06"}}, "run_times": ["a search for a fragment's poses with the learned potential PET-MAD (70 atoms): 774 s on 16 vCPUs (AMD EPYC).", "a search for a step's saddles with the learned potential PET-MAD, 2 runs (73 atoms): 895 to 1,640 s each on 16 vCPUs (AMD EPYC).", "rev-vdW-DF2 search for a saddle and its ends in our DFT code, with the learned potential PET-MAD choosing the steps (73 atoms): 3,431 s on 16 vCPUs (AMD EPYC).", "rev-vdW-DF2 relaxation of a slab in our DFT code (64 atoms): 78 s on 16 vCPUs (Intel Xeon).", "rev-vdW-DF2 single point on a slab in our DFT code, with a search for lower electronic states, 3 runs (64 to 73 atoms): 122 to 561 s each on 16 vCPUs (AMD EPYC, Intel Xeon).", "r²SCAN+rVV10 single point on a slab in our DFT code, with a search for lower electronic states, 2 runs (64 to 73 atoms): 151 to 539 s each on 16 vCPUs (AMD EPYC, Intel Xeon).", "optB88-vdW single point on a slab in our DFT code, with a search for lower electronic states, 2 runs (64 to 73 atoms): 45 s each on 16 vCPUs (AMD EPYC).", "RPBE single point on a slab in our DFT code, with a search for lower electronic states, 2 runs (64 to 73 atoms): 29 to 107 s each on 16 vCPUs (AMD EPYC, Intel Xeon).", "searches for saddles and their ends with a learned potential, and not DFT (73 atoms): 27 s on one shared H100.", "rev-vdW-DF2 force constants of an adsorbate by finite differences in our DFT code, 2 runs (73 atoms): 553 to 1,508 s each on 16 vCPUs (AMD EPYC, Intel Xeon)."]}